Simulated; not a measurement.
{"formula": "RuSn4", "space_group": "I4/mmm", "property": "plasma frequency and Fermi velocity", "method": {"name": "r²SCAN", "program": "The DFT code and BoltzTraP2 26.3.1", "known_error": "In our tests on 28 metals, its plasma frequencies missed the measured ones by 13% in the median and were mostly too high, most of all in the magnets Fe and FeSn, at 1.7 and 2.6 times the measured."}, "notes": ["BoltzTraP2 interpolated the bands from 161 irreducible k-points. The sums over the Fermi surface are at 300 K, without spin–orbit coupling. The plasma frequency is Drude's, unscreened. All electrons are taken to have one mean free path λ, which isn't calculated. Correlations that make electrons heavier are left out.", "The remaining notes are on the crystal's structure and ground state.", "r²SCAN puts grey tin, the reference for Sn, about 0.1 eV per atom too far below white tin, the metal (against the real difference in Mehl et al., arXiv:2010.07168). So a metal's formation energy can be about 0.1 eV too high for each Sn atom, as our fit to measured intermetallics also finds, with a wide scatter. That changes its energy above the hull only where elemental Sn is a competing phase."], "values": {"plasma_frequency_eV": 4.74, "rms_fermi_velocity_1e5_m_per_s": 6.94, "resistivity_times_mean_free_path_1e-16_ohm_m2": 16.0, "lowest_plasma_frequency_eV": 3.84, "highest_plasma_frequency_eV": 5.14, "resistivity_times_mean_free_path_along_best_axis_1e-16_ohm_m2": 13.4, "resistivity_times_mean_free_path_along_worst_axis_1e-16_ohm_m2": 25.9}, "structure": {"cell": {"a": 4.448, "c": 12.185}, "sites": [["Ru", "2a", 0, 0, 0], ["Sn", "8g", 0, 0.5, 0.1299]], "relaxed_in": "r²SCAN", "starting_structure": "a calculated one from the Alexandria database"}, "ground_state": {"method": "r²SCAN", "program": "dft", "energy_above_hull_meV_per_atom": 81, "magnetic_order": "none"}, "notes_on_the_results": {"notes": ["The plasma frequency is 5.14 eV in the ab plane and 3.84 along c, with a root mean square of 4.74. On their own k-mesh, these sums have 0.43 states per eV and atom at the Fermi level.", "The resistivity times λ is 13.4 × 10⁻¹⁶ Ω m² in the ab plane and 25.9 along c, with a harmonic mean of 16.0.", "The remaining notes are on the crystal's structure and ground state.", "The crystal's relaxation began in space group Ccce with 10 atoms in the primitive cell, and ended within 0.03 Å of the higher symmetry of space group I4/mmm."]}, "run_times": {"this_property": ["r²SCAN single point with band energies, 3 runs (5 atoms, 400 k-points): from 7 s (bands at 87 k-points) to 20 s (bands at 320 k-points) on 4 vCPUs (AMD EPYC), summing to 36 s.", "BoltzTraP2, band interpolation and Boltzmann transport, 2 runs (5 atoms, 4 bands): 9 s (87 irreducible k-points) and 10 s (161 irreducible k-points) on 4 vCPUs (AMD EPYC).", "Together these used 3.7 vCPU-minutes."]}}